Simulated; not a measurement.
{"formula": "BiCuOSe", "space_group": "P4/nmm", "property": "point defect", "of": {"defect": "F on O's site"}, "method": {"name": "r²SCAN supercell at one k-point, searched from several starting structures in PBEsol, relaxed in VASP, given its energies by single points in our DFT code, corrected for its size, and set against HSE06's band edges", "program": "VASP 6.6.1 for the supercells' structures, with our DFT code for their energies, our DFT code for the band edges and the permittivity, and pydefect 0.10.1 for the correction", "known_error": "Twenty donors' levels were 0.15 eV from measured ones on average, but the seven deeper than 0.1 eV were 0.4 off and the worst 1.4; formation energies were 0.5 eV off for Schottky and Frenkel pairs, nearly all in halides, and a like calculation of neutral oxygen vacancies was 0.8 eV off. All those tests but the oxygen vacancies' had VASP's energies for the supercells, and not our DFT code's. The cells weren't relaxed again in our DFT code, which would usually change the energies only slightly."}, "notes": ["Charges from +1 to −1 were calculated, in a supercell of 64 atoms whose images lie 11.1 Å apart. There, at one mean-value k-point, away from Γ, VASP relaxed eleven defect structures with PBEsol, and then, with r²SCAN, the best at each charge that the defect held. A relaxation stops, often at its first step in the second functional, once it is predicted to gain under 4 meV more in the first or 8 meV in the second, and that gain is counted. One that runs out of steps may have up to 50 meV left. The size correction (after Kumagai and Oba) uses a static permittivity of 40 to 136 by axis.", "F₂ and O₂ are taken as no richer than at 1000 K and 1 bar, and all else is at 0 K.", "Only the nearest neighbours are listed, so longer bonds may be left out.", "The remaining notes are on the crystal's structure and ground state.", "The ground state's two gaps alone don't show whether spin–orbit coupling has inverted the bands.", "r²SCAN puts Cu's and Ag's filled d levels too high, so such a compound's gap is typically 0.6 to 1.1 eV too narrow, and can close.", "With spin–orbit coupling a gap in r²SCAN is usually too narrow, unless the bands are inverted, so it needn't be nearer the real one than the gap without."], "values": {"host_band_gap_eV": 1.13, "stable_charges": [1, 0], "transition_levels": [{"charges": "+1/0", "above_valence_band_eV": 1.13, "below_conduction_band_eV": 0.0, "kind": "shallow donor"}], "formation_energy_with_fermi_level_at_valence_band_top_eV": {"+1": 0.19, "0": 1.32, "-1": 2.94}, "formation_energy_with_fermi_level_in_mid_gap_eV": 0.75, "growth_for_these_energies": {"favours_the_defect": "most", "chemical_potentials_from_elements_at_0_K_eV": {"F": -3.43, "O": -2.06}, "in_equilibrium_with": ["elemental Cu", "solid Cu₃Se₂ from the Materials Project", "solid Bi₂Se₃ from the Materials Project", "solid Bi₇O₅F₁₁ from the Materials Project"]}}, "structure": {"origin_choice": 2, "cell": {"a": 3.916, "c": 9.035}, "sites": [["Bi", "2c", 0.25, 0.25, 0.3612], ["Cu", "2a", 0.75, 0.25, 0], ["O", "2b", 0.75, 0.25, 0.5], ["Se", "2c", 0.25, 0.25, 0.8276]], "relaxed_in": "r²SCAN", "starting_structure": "a calculated one from the Materials Project"}, "ground_state": {"method": "r²SCAN", "program": "our DFT code", "energy_above_hull_meV_per_atom": 0, "magnetic_order": "none"}, "notes_on_the_results": {"notes": ["Aligned by the mean electrostatic potential, HSE06's valence-band top lies 0.55 eV below r²SCAN's, and its conduction-band bottom 0.05 eV above r²SCAN's, whose gap is 0.54 eV with the supercell's settings. These values leave out spin–orbit coupling, which narrows the ground state's gap by 0.35 eV. Unless it is said below, a deep level stays put while those edges move, so its depth changes by that edge's shift.", "The formation energies and levels are from single points in our DFT code with r²SCAN, at the same k-point, on the structures that VASP relaxed: the perfect cell's and the defect's at charges of +1 and −1. The elements' energies are our DFT code's too, as the chemical potentials are. The structures, the spins, the orbitals that decide which states count and the band masses are VASP's. So are r²SCAN's own gap and band edges above.", "The level (+1/0) is shallow: no deeper state of its electron was found by a search that began in PBEsol, and a hydrogen-like model with a calculated band mass of 0.3 free-electron masses binds it by under 0.01 eV. No negative state was found to be stable in the gap (though the crossing (+1/−1) lies only 0.24 eV inside the conduction band).", "At a charge of +1, it has 4 Bi at 2.44 to 2.51 Å and 4 O at 2.74 Å, where O had 4 Bi at 2.33 Å and 4 O at 2.77 Å.", "At a charge of −1 it or the atoms near it can rearrange, but the best such structure that was found misses being stable by 0.49 eV where it comes nearest: it has 3 Bi at 2.27 to 2.74 Å and 4 O at 2.80 to 2.86 Å, where O had 4 Bi at 2.33 Å and 4 O at 2.77 Å (of which 1 Bi is now 2.78 Å away), and lies 0.9 Å off the site."]}, "run_times": {"this_property": ["Our DFT code, r²SCAN single point (8 atoms, 64 k-points): 7 s on 4 vCPUs (Intel Xeon).", "Our DFT code, r²SCAN single point, 4 runs: from 6 s (8 atoms, 256 k-points) to 49 s (64 atoms, 1 k-point) on 4 vCPUs (Intel Xeon), summing to 2.0 min.", "Our DFT code, HSE06 single point with band energies (8 atoms, 147 k-points, bands at 6 k-points): 1.7 min on 16 vCPUs (Intel Xeon).", "Our DFT code, r²SCAN single point with band energies (8 atoms, 128 k-points, bands at 4 k-points): 8 s on 4 vCPUs (Intel Xeon).", "Our DFT code, r²SCAN DFPT Γ-point phonons, permittivity and Born charges with their ground state (8 atoms, 256 k-points, 1,014-point k-mesh for the density and further k-points of its own for the field's response): 2.1 min on 4 vCPUs (AMD EPYC 9R45).", "Our DFT code, r²SCAN DFPT Γ-point phonons with their ground state (8 atoms, 1,152 k-points): 6 s on one H100 GPU.", "pydefect, finite-size charge corrections, 10 runs: 2 to 3 s each on 4 vCPUs (AMD EPYC), summing to 24 s.", "Its runs, timed or not, include those on the perfect crystal, and any on an element, but not those behind its hull of competing phases."]}}